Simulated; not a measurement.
{"formula": "Nb2Si2O8(SO4)", "space_group": "Cc", "property": "relaxed structure and formation energy", "method": {"name": "r²SCAN", "program": "dft", "known_error": "On oxides and halides in our tests, it missed measured formation enthalpies by 0.07 eV per atom and volumes by 1% on average. Its competing phases and elements may have used any of our builds. Put on one zero, their energies agreed within 0.13 meV per atom in nine of ten, but about one magnetic run in fifty ended in another state."}, "notes": ["A learned potential took the relaxation's first steps, and DFT finished it. No distortion of lower symmetry was looked for, except any that an order of spins or orbitals brings, so the crystal may be unstable against one.", "The hull is built from a list of measured and predicted phases of these elements, in the same method. Most of those were relaxed by a learned potential and then loosely by DFT, which in a few left the potential's cell as it was.", "In our tests the cohesive energies of 22 transition metals missed by 0.4 eV per atom on average, and a compound carries its elements' errors in proportion.", "A label such as Nb1 counts that element's sites, in the structure's order.", "Our list of phases has no other structure of this formula, so none was compared.", "The relaxed crystal is itself among the listed phases, one from the Materials Project.", "In a wide-gap oxide of Ti, V, Nb, Ta, Mo or W, the gap in r²SCAN is typically 0 to 15% below the measured edge of absorption, by our tests."], "values": {"formation_energy_eV_per_atom": -2.558, "energy_above_hull_meV_per_atom": 0, "cohesive_energy_eV_per_atom": 6.04, "band_gap_eV": 3.72, "gap_is_direct": false, "least_direct_gap_eV": 3.76, "density_g_per_cm3": 3.09, "volume_Å3_per_atom": 14.75, "magnetic_order": "none", "dimensions_of_bonding": 3, "is_polar": true, "nearest_neighbours_Å": {"S–O": 1.45, "Si–O": 1.61, "Nb–O": 1.86}, "neighbours": {"Nb1": "6 O (4 at 1.86 to 1.92 and 2 at 2.15 to 2.28 Å) [NbO₆ octahedron, uneven bonds, angles 82 to 99°]", "Nb2": "6 O at 1.90 to 2.13 Å [NbO₆ octahedron, uneven bonds, angles 86 to 93°]", "Si1 and Si2": "4 O at 1.61 to 1.64 Å [SiO₄ tetrahedron, angles 105 to 113°]", "S": "4 O (1 at 1.45, 2 at 1.47 and 1 at 1.50 Å)", "O1, O2, O4, O5, O6, O7, O8 and O9": "1 Si at 1.61 to 1.64 Å and 1 Nb at 1.86 to 1.96 Å (Si–O–Nb 149 to 167°)", "O3, O10 and O11": "1 S at 1.47 to 1.50 Å and 1 Nb at 2.02 to 2.15 Å (S–O–Nb 146 to 158°)", "O12": "1 S at 1.45 Å and 1 Nb at 2.28 Å (S–O–Nb 154°)"}, "shortest_distances_of_other_pairs_Å": {"Nb–Si": 3.38}, "lowest_mixture_of_other_formulas": [{"formula": "Nb2O2(SO4)3", "space_group": "Pna2_1", "share_of_atoms": 0.372, "formation_energy_eV_per_atom": -1.872, "structure_is_from": "the Materials Project"}, {"formula": "SiO2", "space_group": "P3_221", "share_of_atoms": 0.353, "formation_energy_eV_per_atom": -3.021, "structure_is_from": "the Materials Project"}, {"formula": "Nb2O5", "space_group": "C2/c", "share_of_atoms": 0.275, "formation_energy_eV_per_atom": -2.889, "structure_is_from": "the Materials Project"}], "energy_above_that_mixture_meV_per_atom": -2}, "structure": {"cell": {"a": 15.338, "b": 8.8, "c": 9.1, "beta": 125.23}, "sites": [["Nb", "4a", 0, 0.233, 0], ["Nb", "4a", 0.2248, 0.2521, 0.6648], ["Si", "4a", 0.1117, 0.0326, 0.8315], ["Si", "4a", 0.2487, 0.3897, 0.3346], ["S", "4a", 0.4676, 0.1054, 0.8338], ["O", "4a", 0.0338, 0.1399, 0.8559], ["O", "4a", 0.031, 0.0678, 0.1514], ["O", "4a", 0.0646, 0.3324, 0.4955], ["O", "4a", 0.1374, 0.3239, 0.1627], ["O", "4a", 0.1803, 0.0788, 0.5012], ["O", "4a", 0.1839, 0.1389, 0.7979], ["O", "4a", 0.2534, 0.3614, 0.5148], ["O", "4a", 0.2533, 0.4292, 0.8053], ["O", "4a", 0.3495, 0.3054, 0.3564], ["O", "4a", 0.3775, 0.18, 0.8263], ["O", "4a", 0.4591, 0.0585, 0.3513], ["O", "4a", 0.4604, 0.1354, 0.6701]], "relaxed_in": "r²SCAN", "before_relaxation": {"source": "a calculated one from the Materials Project", "space_group": "Cc", "cell": {"a": 15.483, "b": 8.923, "c": 9.284, "beta": 124.41}, "sites": [["Nb", "4a", 0, 0.2335, 0], ["Nb", "4a", 0.2155, 0.2514, 0.6468], ["Si", "4a", 0.1075, 0.0354, 0.8249], ["Si", "4a", 0.2452, 0.3909, 0.3232], ["S", "4a", 0.4618, 0.1049, 0.824], ["O", "4a", 0.0297, 0.1412, 0.8502], ["O", "4a", 0.0307, 0.0698, 0.152], ["O", "4a", 0.0526, 0.3236, 0.4818], ["O", "4a", 0.1391, 0.32, 0.1521], ["O", "4a", 0.1746, 0.0733, 0.4934], ["O", "4a", 0.1765, 0.1432, 0.7861], ["O", "4a", 0.2417, 0.3608, 0.494], ["O", "4a", 0.2458, 0.4293, 0.7874], ["O", "4a", 0.351, 0.312, 0.3591], ["O", "4a", 0.3667, 0.1759, 0.8021], ["O", "4a", 0.4572, 0.057, 0.3508], ["O", "4a", 0.461, 0.1291, 0.6673]]}}, "notes_on_the_results": {"notes": ["Through its 6 O, each Nb shares corners with 4 Si and 2 S. Through its 4 O, each Si shares corners with 4 Nb. Through its 4 O, S shares corners with 4 Nb.", "The formation energy is relative to bcc Nb, diamond Si, orthorhombic S₈ and O₂ molecules.", "No moments survive from a start with parallel spins.", "The band gap is indirect, from the zone-boundary point k = (1, 0, 0) to a point near k = (0.38, 0, −0.23). The least direct gap lies at a point near k = (0.21, 0, −0.08). Here k is in the reciprocal axes of the conventional cell."]}, "run_times": {"relaxation_and_ground_state": ["The learned potential PET-MAD, first guess at the structure, which DFT may not use (34 atoms): 25 s on 4 vCPUs (AMD EPYC).", "r²SCAN single point, 2 runs (34 atoms): 18 s (72 k-points) and 19 s (3×3×3 k-mesh, spin-polarised) on 16 vCPUs (AMD EPYC).", "r²SCAN relaxation (34 atoms, 3×3×3 k-mesh, 6 steps): 25 s on 16 vCPUs (AMD EPYC).", "r²SCAN single point with band energies, 3 runs (34 atoms, 3×3×3 k-mesh): from 17 s (bands at 20 k-points) to 37 s (bands at 66 k-points) on 16 vCPUs (AMD EPYC), summing to 88 s.", "Together these used 42 vCPU-minutes."]}}